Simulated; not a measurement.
{"formula": "Ba3CaLa2Cu6O13", "space_group": "Cm", "property": "relaxed structure and formation energy", "method": {"name": "r²SCAN+U (U = 3 eV on Cu)", "program": "dft", "known_error": "On oxides, oxysalts and halides of mono- and divalent Cu in our tests, each left out of the fit of its elements' energies, it missed measured formation enthalpies by 0.02 eV per atom on average. Its competing phases and elements may have used any of our builds. Put on one zero, their energies agreed within 0.13 meV per atom in nine of ten, but about one magnetic run in fifty ended in another state."}, "notes": ["A learned potential took the relaxation's first steps, and DFT finished it. No distortion of lower symmetry was looked for, except any that an order of spins or orbitals brings, so the crystal may be unstable against one.", "The hull is built from a list of measured and predicted phases of these elements, in the same method. Most of those were relaxed by a learned potential and then loosely by DFT, which in a few left the potential's cell as it was.", "The energies of the metals with a U, and of O₂, F₂ and Cl₂, each have a shift that is fitted to measured formation enthalpies.", "A label such as Ba1 counts that element's sites, in the structure's order.", "In our tests on ten oxides and oxychlorides of divalent Cu, the gap in r²SCAN with a U missed measured ones by 0.4 eV on average, and was from 1.0 too narrow to 0.4 too wide.", "r²SCAN+U can choose the wrong magnetic order, or give one to a crystal that really has none."], "caution": "Some of these results are doubtful; see the notes after them.", "structure": {"cell": {"a": 7.741, "b": 7.833, "c": 11.838, "beta": 89.86}, "sites": [["Ba", "2a", 0, 0, 0], ["Ba", "2a", 0.0029, 0, 0.3878], ["Ba", "2a", 0.4966, 0, 0.0045], ["Ca", "2a", 0.5012, 0, 0.7034], ["La", "2a", 0.5065, 0, 0.4099], ["La", "2a", 0.9997, 0, 0.6956], ["Cu", "4b", 0.249, 0.2505, 0.5526], ["Cu", "4b", 0.2542, 0.2257, 0.2034], ["Cu", "4b", 0.2502, 0.2502, 0.8378], ["O", "2a", 0.2506, 0, 0.8267], ["O", "2a", 0.2541, 0, 0.5541], ["O", "2a", 0.3292, 0, 0.235], ["O", "2a", 0.7452, 0, 0.5659], ["O", "2a", 0.7507, 0, 0.8286], ["O", "4b", 0.219, 0.2906, 0.3511], ["O", "4b", 0.2503, 0.2569, 0.0521], ["O", "4b", 0.4983, 0.2445, 0.5585], ["O", "4b", 0.5004, 0.2506, 0.8257]], "relaxed_in": "r²SCAN+U (U = 3 eV on Cu)", "before_relaxation": {"source": "a calculated one from the Materials Project", "space_group": "Cm", "cell": {"a": 7.765, "b": 7.879, "c": 11.931, "beta": 90.5}, "sites": [["Ba", "2a", 0, 0, 0], ["Ba", "2a", 0.0008, 0, 0.3783], ["Ba", "2a", 0.4917, 0, 0.0057], ["Ca", "2a", 0.4961, 0, 0.6987], ["La", "2a", 0.5002, 0, 0.4047], ["La", "2a", 0.995, 0, 0.6896], ["Cu", "4b", 0.2446, 0.2508, 0.5464], ["Cu", "4b", 0.2464, 0.2387, 0.2014], ["Cu", "4b", 0.246, 0.2508, 0.8324], ["O", "2a", 0.246, 0, 0.8241], ["O", "2a", 0.2511, 0, 0.5495], ["O", "2a", 0.289, 0, 0.2299], ["O", "2a", 0.7378, 0, 0.5625], ["O", "2a", 0.7469, 0, 0.8231], ["O", "4b", 0.2103, 0.2942, 0.3487], ["O", "4b", 0.2517, 0.2641, 0.0498], ["O", "4b", 0.4938, 0.2437, 0.5528], ["O", "4b", 0.496, 0.2517, 0.8194]]}}, "values": {"formation_energy_eV_per_atom": -2.121, "energy_above_hull_meV_per_atom": 19, "band_gap_eV": 0.96, "gap_is_direct": true, "least_direct_gap_eV": 0.96, "density_g_per_cm3": 6.1, "volume_Å3_per_atom": 14.36, "magnetic_order": "antiferromagnetic", "kind_of_order_is_decided_in_this_method": true, "net_moment_μB_per_formula_unit": 0.0, "dimensions_of_bonding": 3, "is_polar": true, "nearest_neighbours_Å": {"Cu–O": 1.81, "Ca–O": 2.42, "La–O": 2.42, "Ba–O": 2.77}, "neighbours": {"Ba1": "8 O at 2.78 to 2.86 Å", "Ba2 and Ba3": "9 O at 2.77 to 3.10 Å", "Ca": "8 O at 2.42 to 2.61 Å [CaO₈ cube]", "La1": "7 O at 2.42 to 2.62 Å [2 more O at 3.26 Å]", "La2": "8 O (4 at 2.49, 1 at 2.50 and 3 at 2.58 Å) [LaO₈ cube]", "Cu1": "5 O (4 at 1.93 to 1.96 and 1 at 2.42 Å) [CuO₅ square pyramid]", "Cu2": "3 O (1 at 1.81, 1 at 1.84 and 1 at 1.90 Å) [CuO₃, flat, with angles of 97, 109 and 154°]", "Cu3": "5 O (2 at 1.94, 2 at 1.96 and 1 at 2.54 Å)", "O1, O5 and O9": "2 Cu at 1.94 to 1.96 Å (171 to 174° apart), 1 Ca at 2.42 to 2.44 Å, 1 La at 2.49 Å and 2 Ba at 2.80 to 2.89 Å", "O2, O4 and O8": "2 Cu at 1.93 to 1.96 Å (171 to 177° apart), 2 La at 2.50 to 2.62 Å, 1 Ca at 2.49 to 2.61 Å and 1 Ba at 2.77 to 2.90 Å", "O3": "2 Cu at 1.90 Å (137° apart), 1 La at 2.49 Å and 2 Ba at 3.02 and 3.10 Å", "O6": "2 Cu at 1.84 and 2.42 Å, 1 La at 2.42 Å and 2 Ba at 2.78 and 2.86 Å", "O7": "2 Cu at 1.81 and 2.54 Å and 4 Ba at 2.78 to 2.86 Å"}, "shortest_distances_of_other_pairs_Å": {"Ca–Cu": 3.18, "La–Cu": 3.2, "Ba–Cu": 3.36, "Cu–Cu": 3.38, "Ca–La": 3.48, "Ba–Ca": 3.56, "Ba–La": 3.6, "Ba–Ba": 3.85}, "lowest_mixture_of_other_formulas": [{"formula": "BaLa2CuO5", "space_group": "P4/mbm", "share_of_atoms": 0.36, "formation_energy_eV_per_atom": -2.959, "structure_is_from": "our own calculations"}, {"formula": "BaCuO2", "space_group": "Cmcm", "share_of_atoms": 0.32, "formation_energy_eV_per_atom": -1.914, "structure_is_from": "the Materials Project"}, {"formula": "CaCu3O4", "space_group": "Pm-3n", "share_of_atoms": 0.32, "formation_energy_eV_per_atom": -1.446, "structure_is_from": "the Materials Project"}], "energy_above_that_mixture_meV_per_atom": 19}, "notes_on_the_results": {"notes": ["Through its 8 O, Ba1 shares faces with 4 Ba, 1 La and 4 Cu, and corners with 4 Ba, 4 Ca and 4 Cu. Through its 9 O, Ba2 shares faces with 2 La and 4 Cu, edges with 3 La and 2 Cu, and corners with 5 Ba, 4 Ca and 2 Cu. Through its 9 O, Ba3 shares faces with 4 Ba, 1 Ca and 4 Cu, edges with 2 Cu, and corners with 5 Ba, 5 La and 2 Cu. Through its 8 O, Ca shares faces with 1 Ba and 1 La, edges with 4 La and 8 Cu, and corners with 8 Ba. Through its 7 O, La1 shares faces with 1 Ba, 1 Ca and 2 Cu, edges with 3 Ba and 2 Cu, and corners with 1 Ba, 4 La and 4 Cu. Through its 8 O, La2 shares faces with 2 Ba, edges with 4 Ca and 8 Cu, and corners with 4 Ba and 4 La. Through its 5 O, Cu1 shares faces with 2 Ba and 1 La, edges with 2 Ca and 3 La, and corners with 5 Cu (Cu–O–Cu 152 to 177°). Through its 3 O, Cu2 shares edges with 2 Ba, and corners with 4 Ba, 2 La and 3 Cu (Cu–O–Cu 137 to 171°). Through its 5 O, Cu3 shares faces with 4 Ba, edges with 2 Ca and 2 La, and corners with 5 Cu (Cu–O–Cu 171 to 174°).", "The formation energy is relative to bcc Ba, fcc Ca, double hcp La, Cu's fitted energy and O₂'s fitted energy.", "Another structure of this formula, one from the Materials Project in space group Cm too but with its atoms arranged differently, lies 11 meV per atom above the crystal.", "Occupations of the d shells' natural orbitals, out of 1 for each spin, with U = 3 eV on Cu: Cu1, majority 1.00 × 3, 0.98, 0.97 and minority 1.00 × 3, 0.97, 0.44; Cu2, majority 1.00 × 2, 0.99, 0.98, 0.95 and minority 1.00 × 2, 0.99, 0.96, 0.47; Cu3, majority 1.00 × 3, 0.98, 0.97 and minority 1.00 × 3, 0.97, 0.44.", "The electrons with a U may settle in several states, and this is the lowest that a search found in this cell.", "The band gap is direct, at the zone-boundary point k = (0.5, 0.5, 0). The valence bands are as high at the zone-boundary point k = (0.5, 0.5, 0.5), to within 0.01 eV. Here k is in the reciprocal axes of the conventional cell."]}, "run_times": {"relaxation_and_ground_state": ["The learned potential PET-MAD, first guess at the structure, which DFT may not use (25 atoms): 15 s on 4 vCPUs (Intel Xeon).", "r²SCAN+U single point, 65 runs: from 12 s (25 atoms, 16 k-points, spin-polarised, light settings) to 2.2 min (25 atoms, 300 k-points, spin-polarised) on 16 vCPUs (AMD EPYC), summing to 44 min.", "r²SCAN+U search for the lowest filling of the orbitals, 3 runs (25 atoms, 9 k-points, spin-polarised, light settings): 43 s to 4.5 min each on 4 vCPUs (AMD EPYC), summing to 6.2 min.", "r²SCAN+U relaxation, 4 runs (25 atoms, spin-polarised): from 78 s (48 k-points, 7 steps) to 4.9 min (120 k-points, 9 steps) on 16 vCPUs (AMD EPYC), summing to 10 min.", "r²SCAN+U single point with band energies, 2 runs (25 atoms, 100 k-points, spin-polarised): 83 s (bands at 35 k-points) and 91 s (bands at 80 k-points) on 16 vCPUs (AMD EPYC).", "Together these used 16 vCPU-hours."]}}